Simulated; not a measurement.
{"formula": "Ba(IO3)F", "space_group": "P2_1/c", "property": "orbital make-up of the electronic states", "method": {"name": "r²SCAN+rVV10, with Löwdin's projections of the states", "program": "our DFT code", "known_error": "In our tests on 61 crystals, our DFT code and VASP agreed within 0.05 eV on a centre and 1 point on a share nine times in ten, but another choice of orbitals often changes a share by 10 to 60% of itself, and typically moves a centre by 0.1 eV, or by 0.3 for an early metal's d and 0.7 for a metal's p."}, "notes": ["Our DFT code projects the states on free atoms' orbitals, made orthogonal by Löwdin's method, and our own script averages over energy, so counts and shares are approximate.", "A shell's centre is the mean energy of the middle 80% of its filled states, over all its element's atoms, and its marks are the means around their 10% and 90% points. Its count includes its share of the bonds, so a formally empty shell has one too.", "What a shell has below the lowest energy that is counted, as in the 2s bands of N, O and F, is left out, so its count can be short.", "Energies are from the valence-band top, and states are counted down to −12 eV, or −17 for Ba 5p. A shell may have gaps between its marks, so its centre is a mean and needn't be a level. Weight in a distant band can pull a mark far out, and the centre too.", "The shares of the highest filled and the lowest empty state are means over any states that are degenerate with them. Those within 0.3 eV can differ, since a flatter band nearby can outweigh that state.", "The rest of the states lies in shells that aren't named, such as most elements' outer s, or in no orbital, as between the atoms. Most metals' empty p shells aren't projected on, so their neighbours' counts and shares take in part of that weight.", "The empty d shell of Ba is projected on for the shares, and not for the counts.", "The d shell of Ba is wide enough to take in part of the neighbours' states, so its weight in the filled states can be too high.", "These states are calculated without spin–orbit coupling, which would split Ba 5p and I 5p.", "The remaining notes are on the crystal's structure and ground state.", "The gap in r²SCAN+rVV10 is typically 20 to 30% too narrow, by our tests."], "structure": {"cell": {"a": 10.502, "b": 6.323, "c": 5.939, "beta": 90.94}, "sites": [["Ba", "4e", 0.1406, 0.0121, 0.2522], ["I", "4e", 0.3773, 0.5199, 0.216], ["O", "4e", 0.2143, 0.0554, 0.7739], ["O", "4e", 0.3355, 0.7307, 0.5804], ["O", "4e", 0.393, 0.1405, 0.4616], ["F", "4e", 0.0092, 0.7509, 0.4979]], "relaxed_in": "r²SCAN+rVV10", "starting_structure": "a calculated one from the Open Quantum Materials Database"}, "values": {"filled_shells": {"Ba 5p": {"electrons_per_atom": 5.9, "centre_eV": -9.43, "lower_mark_eV": -9.7, "upper_mark_eV": -8.1}, "I 5p": {"electrons_per_atom": 2.3, "centre_eV": -4.66, "lower_mark_eV": -7.2, "upper_mark_eV": -2.0}, "O 2p": {"electrons_per_atom": 5.0, "centre_eV": -1.81, "lower_mark_eV": -5.3, "upper_mark_eV": -0.2}, "F 2p": {"electrons_per_atom": 5.8, "centre_eV": -1.97, "lower_mark_eV": -2.7, "upper_mark_eV": -1.4}}, "shares_within_0.3_eV_of_the_valence_band_top_percent": {"O 2p": 88, "I 5p": 4, "F 2p": 1, "Ba 5d": 1, "the rest": 6}, "shares_within_0.3_eV_of_the_conduction_band_bottom_percent": {"I 5p": 52, "O 2p": 31, "Ba 5d": 3, "the rest": 14}, "shares_of_the_highest_filled_state_percent": {"O 2p": 90, "I 5p": 2, "F 2p": 1, "Ba 5d": 1, "the rest": 6}, "shares_of_the_lowest_empty_state_percent": {"I 5p": 52, "O 2p": 32, "Ba 5d": 3, "the rest": 13}}, "ground_state": {"method": "r²SCAN+rVV10", "program": "our DFT code", "energy_above_hull_meV_per_atom": 0, "magnetic_order": "none"}, "notes_on_the_results": {"notes": ["The highest energy at which Ba 5p holds most of the states is −8.98 eV, and the next band begins 2.95 eV above that."]}, "run_times": {"this_property": ["Our DFT code, r²SCAN+rVV10 single point with density of states, 2 runs (24 atoms, 60 k-points, 540-point k-mesh for the density of states): 1.8 to 1.9 min each on 16 vCPUs (Intel Xeon).", "Of these, the runs added for the analysis of the shells (methods run: r²SCAN+rVV10) used 31 vCPU-minutes.", "Of these, the runs added for the analysis of the band edges (methods run: r²SCAN+rVV10) used 29 vCPU-minutes.", "A calculation may also rest on runs that weren't added for it."]}}